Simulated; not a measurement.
{"formula": "VMnGa2", "space_group": "P4/mmm", "property": "altermagnetism and spin splitting", "method": {"name": "r²SCAN", "program": "dft", "known_error": "Its classing of a given order agreed with a second analysis for all 137 antiferromagnets in our tests, so it is as sure as the calculated order and structure."}, "notes": ["The remaining notes are on the crystal's structure and ground state.", "r²SCAN can give a metal moments that are too large, or that the real one lacks, and can choose the wrong order."], "structure": {"cell": {"a": 2.678, "c": 7.718}, "sites": [["V", "1a", 0, 0, 0], ["Mn", "1b", 0, 0, 0.5], ["Ga", "2h", 0.5, 0.5, 0.2511]], "relaxed_in": "r²SCAN", "starting_structure": "a calculated one from the Alexandria database"}, "values": {"is_altermagnet": false, "largest_spin_moment_within_a_sphere_μB": 3.37}, "ground_state": {"method": "r²SCAN", "program": "dft", "energy_above_hull_meV_per_atom": 54, "magnetic_order": "antiferromagnetic"}, "notes_on_the_results": {"notes": ["In the calculated order, spins are parallel out to 7.58 Å, and opposed in all of the Mn–Mn pairs at 7.72 Å and in none at 8.04 Å. The real crystal's pattern can be another.", "It isn't an altermagnet, since a translation takes one spin's atoms to the other's, which makes the two spins' bands the same at every k-point. None of the orders that were searched is one."]}}